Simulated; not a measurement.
{"formula": "Sc4Pd2CuAu", "space_group": "R-3m", "property": "relaxed structure and formation energy", "method": {"name": "r²SCAN", "program": "our DFT code", "known_error": "On alloys and other crystals with few anions or none in our tests, it missed measured formation enthalpies by 0.05 eV per atom and volumes by 1.5% on average. Its competing phases and elements may have used any of our builds. Put on one zero, their energies agreed within 0.13 meV per atom in nine of ten, but about one magnetic run in fifty ended in another state."}, "notes": ["A learned potential took the relaxation's first steps, and DFT finished it. No distortion of lower symmetry was looked for, except any that an order of spins or orbitals brings, so the crystal may be unstable against one.", "The values with spin–orbit coupling rest on a further run, with no atom moved. All the others leave it out. In our tests on six compounds, our DFT code and VASP differed by 0.01 eV per atom on average in the coupling's effect on the formation energy.", "The hull is built from a list of measured and predicted phases of these elements, in the same method. Most of those were relaxed by a learned potential and then loosely by DFT, which in a few left the potential's cell as it was.", "In our tests the cohesive energies of 22 transition metals missed by 0.4 eV per atom on average, and a compound carries its elements' errors in proportion.", "The states at the Fermi level are averaged over about 0.1 eV.", "A label such as Sc1 counts that element's sites, in the structure's order.", "The formation energy is relative to hcp Sc (ferromagnetic in r²SCAN, unlike the real metal; the moments lower that metal by about 40 meV per Sc atom), fcc Pd (ferromagnetic in r²SCAN, unlike the real metal; the moments lower that metal by about 10 meV per Pd atom), fcc Cu and fcc Au.", "Our list of phases has no other structure of this formula, so none was compared."], "structure": {"cell": {"a": 4.669, "c": 22.938}, "sites": [["Sc", "6c", 0, 0, 0.1225], ["Sc", "6c", 0, 0, 0.3728], ["Pd", "6c", 0, 0, 0.2512], ["Cu", "3a", 0, 0, 0], ["Au", "3b", 0, 0, 0.5]], "relaxed_in": "r²SCAN", "before_relaxation": {"source": "a calculated one from the Alexandria database", "space_group": "R-3m", "cell": {"a": 4.702, "c": 23.147}, "sites": [["Sc", "6c", 0, 0, 0.1225], ["Sc", "6c", 0, 0, 0.3729], ["Pd", "6c", 0, 0, 0.2514], ["Cu", "3a", 0, 0, 0], ["Au", "3b", 0, 0, 0.5]]}}, "values": {"formation_energy_eV_per_atom": -0.731, "energy_above_hull_meV_per_atom": 11, "cohesive_energy_eV_per_atom": 4.68, "band_gap_eV": 0.0, "states_at_fermi_level_per_eV_per_atom": 0.69, "unenhanced_sommerfeld_coefficient_mJ_per_K2_per_mol_of_atoms": 1.62, "density_g_per_cm3": 7.51, "volume_Å3_per_atom": 18.05, "magnetic_order": "none", "formation_energy_with_spin_orbit_eV_per_atom": -0.742, "band_gap_with_spin_orbit_eV": 0.0, "states_at_fermi_level_with_spin_orbit_per_eV_per_atom": 0.64, "dimensions_of_bonding": 3, "is_polar": false, "nearest_neighbours_Å": {"Sc–Pd": 2.79, "Sc–Cu": 2.81, "Sc–Au": 2.88}, "neighbours": {"Sc1": "1 Cu at 2.81 Å, 4 Pd (3 at 2.85 and 1 at 2.95 Å), 3 Au at 2.88 Å and 6 Sc (3 at 3.30 and 3 at 3.37 Å)", "Sc2": "4 Pd (1 at 2.79 and 3 at 2.87 Å), 3 Cu at 2.84 Å, 1 Au at 2.92 Å and 6 Sc (3 at 3.25 and 3 at 3.30 Å)", "Pd": "8 Sc at 2.79 to 2.95 Å, 3 Cu at 3.29 Å and 3 Au at 3.32 Å", "Cu": "8 Sc (2 at 2.81 and 6 at 2.84 Å) and 6 Pd at 3.29 Å", "Au": "8 Sc (6 at 2.88 and 2 at 2.92 Å) and 6 Pd at 3.32 Å"}, "lowest_mixture_of_other_formulas": [{"formula": "ScPd", "space_group": "Pm-3m", "share_of_atoms": 0.5, "formation_energy_eV_per_atom": -0.908, "structure_is_from": "the Materials Project"}, {"formula": "Sc2Au", "space_group": "Pnma", "share_of_atoms": 0.25, "formation_energy_eV_per_atom": -0.715, "structure_is_from": "the Materials Project"}, {"formula": "Sc2Cu7", "space_group": "C2/m", "share_of_atoms": 0.15, "formation_energy_eV_per_atom": -0.219, "structure_is_from": "our own calculations"}, {"formula": "Sc6CuAu5", "space_group": "Cmmm", "share_of_atoms": 0.1, "formation_energy_eV_per_atom": -0.762, "structure_is_from": "Alexandria"}], "energy_above_that_mixture_meV_per_atom": 11}, "notes_on_the_results": {"notes": ["No lower state came from starting with parallel or opposed spins."]}, "run_times": {"relaxation_and_ground_state": ["The learned potential PET-MAD, first guess at the structure, which DFT may not use (8 atoms): 12 s on 4 vCPUs (AMD EPYC).", "Our DFT code, r²SCAN single point, 11 runs: from 9 s (8 atoms, 256 k-points, light settings) to 32 s (16 atoms, 128 k-points, spin-polarised, light settings) on 4 vCPUs (AMD EPYC), summing to 3.3 min.", "Our DFT code, r²SCAN relaxation (8 atoms, 256 k-points, 5 steps): 13 s on 4 vCPUs (AMD EPYC).", "Our DFT code, r²SCAN single point with band energies (8 atoms, 338 k-points, bands at 154 k-points): 24 s on 4 vCPUs (AMD EPYC).", "Our DFT code, r²SCAN single point with density of states (8 atoms, 108 k-points, 864-point k-mesh for the density of states): 12 s on 4 vCPUs (AMD EPYC).", "Our DFT code, r²SCAN+SOC single point with density of states (8 atoms, 108 k-points, 864-point k-mesh for the density of states): 14 s on 16 vCPUs (AMD EPYC).", "Together these used 21 vCPU-minutes."]}}